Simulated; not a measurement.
{"formula": "C18H16Cl2", "space_group": "P-1", "property": "relaxed structure and formation energy", "method": {"name": "r²SCAN+rVV10", "program": "dft", "known_error": "On molecular and organic crystals with hydrogen in our tests, none with a Hubbard U, it put 14 formation energies 0.1 eV per atom below their measured enthalpies, and made volumes 5% too small, on average. Its competing phases and elements may have used any of our builds. Put on one zero, their energies agreed within 0.13 meV per atom in nine of ten, but about one magnetic run in fifty ended in another state."}, "notes": ["The hull is built from a list of measured and predicted phases of these elements, in the same method. Most of those were relaxed by a learned potential and then loosely by DFT, which in a few left the potential's cell as it was.", "The formation energy leaves out zero-point energy, which matters with so much hydrogen.", "The cohesive energy is relative to free atoms, and not to free molecules.", "An organic compound can lie far above the hull and still keep, since its bonds change only over high barriers.", "The groups are judged by their atoms' distances, and leave out bonds to metals.", "A label such as C1 counts that element's sites, in the structure's order.", "The formation energy is relative to graphite, H₂ molecules and Cl₂ molecules.", "Our list of phases has no other structure of this formula, so none was compared.", "In a crystal of molecules, the gap in r²SCAN+rVV10 was typically 35 to 45% narrower than by G₀W₀ in our tests."], "structure": {"cell": {"a": 5.59, "b": 8.131, "c": 8.251, "alpha": 69.98, "beta": 81.96, "gamma": 83.56}, "sites": [["C", "2i", 0.0774, 0.2381, 0.3428], ["C", "2i", 0.0751, 0.4165, 0.3166], ["C", "2i", 0.0932, 0.2725, 0.8059], ["C", "2i", 0.1058, 0.467, 0.769], ["C", "2i", 0.104, 0.8261, 0.7136], ["C", "2i", 0.2864, 0.5323, 0.8256], ["C", "2i", 0.2865, 0.711, 0.7972], ["C", "2i", 0.3281, 0.1661, 0.8321], ["C", "2i", 0.3882, 0.0523, 0.9847], ["H", "2i", 0.0311, 0.7794, 0.0764], ["H", "2i", 0.0138, 0.2547, 0.6994], ["H", "2i", 0.1039, 0.9655, 0.6914], ["H", "2i", 0.2158, 0.4658, 0.3624], ["H", "2i", 0.2211, 0.1494, 0.4073], ["H", "2i", 0.2518, 0.041, 0.0948], ["H", "2i", 0.4288, 0.4431, 0.8916], ["H", "2i", 0.4296, 0.7607, 0.84], ["Cl", "2i", 0.4699, 0.7999, 0.3562]], "relaxed_in": "r²SCAN+rVV10", "before_relaxation": {"source": "a measured one from the Crystallography Open Database", "space_group": "P-1", "cell": {"a": 5.684, "b": 8.214, "c": 8.368, "alpha": 71.04, "beta": 82.51, "gamma": 82.59}, "sites": [["C", "2i", 0.07, 0.2412, 0.3446], ["C", "2i", 0.0695, 0.4182, 0.3151], ["C", "2i", 0.0949, 0.2736, 0.8109], ["C", "2i", 0.1081, 0.4668, 0.771], ["C", "2i", 0.1084, 0.8219, 0.7085], ["C", "2i", 0.2861, 0.5318, 0.8243], ["C", "2i", 0.288, 0.708, 0.7934], ["C", "2i", 0.3285, 0.1659, 0.837], ["C", "2i", 0.3884, 0.0536, 0.9852], ["H", "2i", 0.0093, 0.7649, 0.0887], ["H", "2i", 0.0311, 0.256, 0.719], ["H", "2i", 0.1083, 0.9427, 0.6882], ["H", "2i", 0.1916, 0.4612, 0.3533], ["H", "2i", 0.1933, 0.1638, 0.4023], ["H", "2i", 0.273, 0.0428, 0.0802], ["H", "2i", 0.4082, 0.4543, 0.8834], ["H", "2i", 0.4123, 0.751, 0.8292], ["Cl", "2i", 0.4741, 0.8036, 0.3466]]}}, "values": {"formation_energy_eV_per_atom": -0.036, "energy_above_hull_meV_per_atom": 159, "cohesive_energy_eV_per_atom": 5.0, "band_gap_eV": 3.24, "gap_is_direct": false, "least_direct_gap_eV": 3.37, "density_g_per_cm3": 1.45, "volume_Å3_per_atom": 9.67, "magnetic_order": "none", "covalent_groups_of_non_metals_per_formula_unit": {"C18H16Cl2": 1}, "dimensions_of_bonding": 0, "is_polar": false, "nearest_neighbours_Å": {"C–H": 1.08, "C–C": 1.34, "C–Cl": 1.75}, "neighbours": {"C1, C2, C5, C6, C7 and C9": "1 H at 1.08 to 1.09 Å and 2 C at 1.34 to 1.43 Å (C–C–C 120 to 127°)", "C3": "2 H at 1.10 Å (107° apart) and 2 C at 1.49 and 1.51 Å (C–C–C 115°)", "C4": "3 C (1 at 1.39, 1 at 1.40 and 1 at 1.51 Å)", "C8": "2 C at 1.34 and 1.49 Å (125° apart) and 1 Cl at 1.75 Å", "H1, H2, H3, H4, H5, H6, H7 and H8": "1 C at 1.08 to 1.10 Å", "Cl": "1 C at 1.75 Å"}, "lowest_mixture_of_other_formulas": [{"formula": "CH4", "space_group": "I-43m", "share_of_atoms": 0.486, "formation_energy_eV_per_atom": -0.258, "structure_is_from": "the Materials Project"}, {"formula": "C", "share_of_atoms": 0.403}, {"formula": "HCl", "space_group": "Cmc2_1", "share_of_atoms": 0.111, "formation_energy_eV_per_atom": -0.632, "structure_is_from": "the Materials Project"}], "energy_above_that_mixture_meV_per_atom": 159}, "measured": ["Measured at 113 K: a = 5.684 Å, b = 8.214 Å, c = 8.368 Å, α = 71.04°, β = 82.51° and γ = 82.59° (Journal of Organic Chemistry, 2009; COD 4025110). The relaxed volume is 4.6% smaller. In the measured cell, the relaxed fractional coordinates put every atom but H within 0.08 Å of its measured place, and every H within 0.21 Å. A measured place of H is often rough, above all where it was found with X-rays, which hardly see H and put it too near the atom that it is bonded to.", "Measured: volume 10.13 Å³/atom (113 K, diffraction)."], "notes_on_the_results": {"notes": ["DFT reaches this structure both by itself and after a learned potential has taken the relaxation's first steps. No distortion of lower symmetry was looked for, except any that an order of spins or orbitals brings, so the crystal may be unstable against one.", "The strongest bonds, judged by their lengths, form separate C₁₈H₁₆Cl₂ groups, and the shortest contact between those is H–H at 2.36 Å. Between atoms other than H it is C–Cl at 3.40 Å.", "No moments survive from a start with parallel spins.", "The band gap is indirect, from the zone-boundary point k = (0, 0.5, 0.5) to the zone-boundary point k = (0.5, 0, 0.5). The least direct gap lies at the zone-boundary point k = (0.5, 0.5, 0). Here k is in the reciprocal axes of the conventional cell."]}, "run_times": {"relaxation_and_ground_state": ["The learned potential PET-MAD, first guess at the structure, which DFT may not use (36 atoms): 21 s on 4 vCPUs (AMD EPYC).", "r²SCAN+rVV10 single point, 2 runs (36 atoms, 24 k-points, spin-polarised): 9 s each on 16 vCPUs (AMD EPYC).", "r²SCAN+rVV10 relaxation, 4 runs (36 atoms): from 12 s (18 k-points, 9 steps) to 20 s (24 k-points, 14 steps) on 16 vCPUs (AMD EPYC), summing to 58 s.", "r²SCAN+rVV10 single point with band energies, 3 runs (36 atoms, 36 k-points): from 7 s (bands at 137 k-points) to 10 s (bands at 77 k-points) on 16 vCPUs (AMD EPYC), summing to 25 s.", "Together these used 28 vCPU-minutes."]}}